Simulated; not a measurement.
{"material": "amorphous HfO₂ on InGaSb₂", "family": "amorphous insulators on silicon, germanium and other cubic channels", "design": {"channel": "InGaSb2", "host": "Hf", "guest": null, "share": 0.5, "nitrogen": 0}, "what": "one periodic stack of amorphous HfO₂ and InGaSb₂(001), with two interfaces", "formula": "Ga24Hf54In24O120Sb40", "method": "A stack is periodic, with two abrupt interfaces on InGaSb₂(001), and has no native oxide, interlayer, hydrogen or fixed charge. Both of the channel's faces end in Ga and In. The insulator has just enough extra anions to take the electrons of the faces' cut bonds. The channel is an unstrained, ordered cell of eight atoms, and not a random alloy. The insulator was melted and quenched between the faces by the learned potential PET-MAD, with every mass set to 25 u, under restraints that keep the channel whole, its back bonds free of anions, the anions apart and the film unpolarised. Then r²SCAN relaxed it for up to about eight steps at one k-point, with the channel's inner planes held, and lined up the two sides by the potentials at their atoms. The insulator's edges are medians over 6 cells of the glass alone, which PET-MAD quenched and r²SCAN relaxed. They are from PBE0 with 1/ε∞ of exact exchange, in one snapshot of PET-MAD's zero-point and 300 K vibrations. The channel's edges are HSE06's at r²SCAN's lattice, with the valence edge raised as spin–orbit coupling raises r²SCAN's. The code is our DFT code, but for the channel's lattice and spin–orbit shift and the glass's ε∞, which are VASP's.", "check_against_measurements": {"summary": "This method failed its check, against internal photoemission from one group on 12 channels and photoemission from seven groups on silicon. Between channels, a change in the insulator's conduction edge over the channel's valence edge was 0.68 eV off (root mean square), where 0.5 was allowed and predicting no change gives 0.70. A change of insulator was 0.69 eV off for electrons, against 0.64, and 0.87 for holes, against 0.92. Without silica, both were about twice as far off as predicting no change. Against internal photoemission, the conduction edges of insulators other than silica lay 0.5 eV too low on silicon, on average, and 0.5 eV too high on germanium. Barriers for holes were 0.7 eV too high on average, and Al₂O₃'s and HfO₂'s on silicon 0.9 to 2.3 eV too high. Nine of the alloy channels weren't compared, SiGe among them. The channel's gap, which the barrier for electrons subtracts, is unchecked, as are the density, the permittivity and the bonds.", "properties": {}}, "caveats": ["The potential feels no long-range field, and it sets where the ions near the interface end up, and so the interface's dipole. Melting eight pairs again in r²SCAN moved their mean barriers by up to 0.7 eV, and the standard errors leave that out.", "A stack has a gap if r²SCAN gives it over 0.3 eV at its one k-point. The others are averaged in, and the mean is unsound if they are the majority.", "By our own rule, a cell is partly crystallised if its cations' strongest Bragg peak is over half a perfect crystal's. Glassy ones have 0.15 to 0.4 of it, and some lie between.", "The hybrid's gaps of these glasses can miss those of real films by about 2 eV either way. Silica's is 9.9 eV against a measured 8.9 (Afanas'ev and Stesmans, 2000)."], "caution": "Some of these results are doubtful; see the notes after them.", "this_stack": {"electron_barrier_ev": 2.779, "hole_barrier_ev": 3.335, "r2scan_gap_at_one_k_point_ev": 0.99}, "mean_of_all_stacks": {"electron_barrier_ev": 2.928, "hole_barrier_ev": 3.184, "percent_with_a_gap": 100.0}, "partly_crystallised": false, "strongest_bragg_peak_of_the_cations": 0.213, "mean_atom_of_the_channel_faces": {"bonds_to_insulator_anions": 2.188, "bonds_to_insulator_cations": 0.0, "bonds_along_the_face": 0.0, "share_with_under_four_bonds": 0.062}, "largest_force_left_ev_angstrom": 0.091, "quench_ps": 13.8, "structure_from_learned_potential": {"lattice_angstrom": [[12.697, 0.0, 0.0], [0.0, 12.697, 0.0], [0.0, 0.0, 34.0]], "sites_fractional": [["Ga", 0.0489, 0.0398, 0.4731], ["In", 0.2606, 0.2511, 0.4622], ["Ga", 0.9737, 0.483, 0.4692], ["In", 0.2532, 0.7591, 0.4584], ["Ga", 0.4348, 0.9775, 0.473], ["In", 0.7694, 0.2672, 0.4631], ["Ga", 0.4776, 0.4526, 0.472], ["In", 0.7387, 0.7645, 0.4573], ["Sb", 0.1126, 0.3797, 0.4223], ["Sb", 0.3821, 0.1187, 0.4168], ["Sb", 0.1055, 0.8822, 0.4197], ["Sb", 0.3921, 0.6153, 0.4247], ["Sb", 0.6129, 0.3742, 0.419], ["Sb", 0.8954, 0.1246, 0.4214], ["Sb", 0.5903, 0.886, 0.4208], ["Sb", 0.8808, 0.6263, 0.421], ["Ga", 0.9998, 0.2514, 0.374], ["In", 0.2447, 0.9959, 0.3725], ["Ga", 0.998, 0.7507, 0.3732], ["In", 0.2505, 0.5025, 0.3756], ["Ga", 0.5019, 0.2475, 0.3728], ["In", 0.7487, 0.0022, 0.3763], ["Ga", 0.4981, 0.7455, 0.3741], ["In", 0.7474, 0.5007, 0.3734], ["Sb", 0.1164, 0.125, 0.3268], ["Sb", 0.3836, 0.375, 0.3268], ["Sb", 0.1164, 0.625, 0.3268], ["Sb", 0.3836, 0.875, 0.3268], ["Sb", 0.6164, 0.125, 0.3268], ["Sb", 0.8836, 0.375, 0.3268], ["Sb", 0.6164, 0.625, 0.3268], ["Sb", 0.8836, 0.875, 0.3268], ["Ga", 0.0, 0.0, 0.2801], ["In", 0.25, 0.25, 0.2801], ["Ga", 0.0, 0.5, 0.2801], ["In", 0.25, 0.75, 0.2801], ["Ga", 0.5, 0.0, 0.2801], ["In", 0.75, 0.25, 0.2801], ["Ga", 0.5, 0.5, 0.2801], ["In", 0.75, 0.75, 0.2801], ["Sb", 0.1164, 0.375, 0.2334], ["Sb", 0.3836, 0.125, 0.2334], ["Sb", 0.1164, 0.875, 0.2334], ["Sb", 0.3836, 0.625, 0.2334], ["Sb", 0.6164, 0.375, 0.2334], ["Sb", 0.8836, 0.125, 0.2334], ["Sb", 0.6164, 0.875, 0.2334], ["Sb", 0.8836, 0.625, 0.2334], ["Ga", 0.0, 0.25, 0.1867], ["In", 0.25, 0.0, 0.1867], ["Ga", 0.0, 0.75, 0.1867], ["In", 0.25, 0.5, 0.1867], ["Ga", 0.5, 0.25, 0.1867], ["In", 0.75, 0.0, 0.1867], ["Ga", 0.5, 0.75, 0.1867], ["In", 0.75, 0.5, 0.1867], ["Sb", 0.1164, 0.125, 0.14], ["Sb", 0.3836, 0.375, 0.14], ["Sb", 0.1164, 0.625, 0.14], ["Sb", 0.3836, 0.875, 0.14], ["Sb", 0.6164, 0.125, 0.14], ["Sb", 0.8836, 0.375, 0.14], ["Sb", 0.6164, 0.625, 0.14], ["Sb", 0.8836, 0.875, 0.14], ["Ga", 0.0033, 0.0021, 0.0907], ["In", 0.2444, 0.2541, 0.0929], ["Ga", 0.0057, 0.4975, 0.093], ["In", 0.2509, 0.7499, 0.0922], ["Ga", 0.4973, 0.0017, 0.0948], ["In", 0.7512, 0.2469, 0.0928], ["Ga", 0.5057, 0.4952, 0.0939], ["In", 0.7499, 0.7501, 0.0975], ["Sb", 0.1139, 0.3763, 0.0414], ["Sb", 0.3817, 0.1264, 0.0512], ["Sb", 0.1261, 0.8817, 0.0442], ["Sb", 0.3958, 0.6232, 0.0479], ["Sb", 0.627, 0.3779, 0.046], ["Sb", 0.8811, 0.1299, 0.041], ["Sb", 0.6265, 0.8791, 0.0517], ["Sb", 0.8865, 0.6329, 0.0531], ["Ga", 0.9598, 0.2861, 0.9941], ["In", 0.2612, 0.0081, 0.9959], ["Ga", 0.9756, 0.7754, 0.0068], ["In", 0.2896, 0.4732, 0.0035], ["Ga", 0.4941, 0.258, 0.007], ["In", 0.766, 0.9758, 0.9972], ["Ga", 0.5575, 0.7144, 0.0109], ["In", 0.7665, 0.51, 0.0032], ["Hf", 0.791, 0.9747, 0.711], ["Hf", 0.3759, 0.313, 0.5477], ["O", 0.9409, 0.0323, 0.5117], ["O", 0.069, 0.9529, 0.8239], ["O", 0.6107, 0.4463, 0.7923], ["O", 0.2153, 0.5944, 0.8812], ["Hf", 0.9426, 0.5723, 0.8202], ["O", 0.7378, 0.7829, 0.5149], ["O", 0.9756, 0.4273, 0.7896], ["O", 0.8852, 0.7294, 0.6831], ["O", 0.403, 0.8241, 0.913], ["Hf", 0.135, 0.3949, 0.7994], ["Hf", 0.8997, 0.1241, 0.558], ["O", 0.1917, 0.302, 0.9384], ["O", 0.5426, 0.9557, 0.8879], ["O", 0.2736, 0.1187, 0.9477], ["O", 0.9963, 0.5343, 0.5201], ["O", 0.3677, 0.4462, 0.5789], ["Hf", 0.7265, 0.2474, 0.6042], ["O", 0.5679, 0.7735, 0.9601], ["O", 0.88, 0.4002, 0.9779], ["O", 0.0388, 0.8299, 0.9059], ["O", 0.92, 0.1003, 0.7966], ["O", 0.355, 0.8389, 0.7927], ["Hf", 0.0745, 0.1166, 0.831], ["O", 0.3664, 0.3735, 0.491], ["O", 0.9638, 0.6054, 0.7505], ["O", 0.0568, 0.5672, 0.6808], ["Hf", 0.474, 0.7724, 0.7647], ["O", 0.9021, 0.8838, 0.9788], ["O", 0.9034, 0.979, 0.5857], ["Hf", 0.5814, 0.2379, 0.9024], ["O", 0.7024, 0.9967, 0.8323], ["Hf", 0.5067, 0.9108, 0.9455], ["O", 0.7816, 0.3191, 0.8098], ["O", 0.3269, 0.8894, 0.4886], ["Hf", 0.1946, 0.4394, 0.9083], ["O", 0.6378, 0.121, 0.603], ["O", 0.4338, 0.1877, 0.8863], ["O", 0.4831, 0.6051, 0.9248], ["Hf", 0.1056, 0.7047, 0.768], ["O", 0.5451, 0.4764, 0.5185], ["O", 0.5328, 0.8994, 0.7442], ["Hf", 0.2971, 0.5086, 0.7326], ["O", 0.606, 0.4944, 0.6932], ["O", 0.6441, 0.6144, 0.9879], ["Hf", 0.4951, 0.4693, 0.8941], ["O", 0.7275, 0.8192, 0.7138], ["O", 0.4063, 0.6512, 0.6192], ["Hf", 0.9962, 0.9027, 0.5476], ["O", 0.9587, 0.7397, 0.7973], ["Hf", 0.7245, 0.9718, 0.5968], ["O", 0.7447, 0.0601, 0.5472], ["O", 0.9202, 0.3142, 0.7292], ["O", 0.1472, 0.8445, 0.7513], ["O", 0.4855, 0.6582, 0.7218], ["O", 0.7972, 0.3272, 0.9041], ["Hf", 0.5076, 0.7697, 0.5924], ["O", 0.8429, 0.0314, 0.9222], ["O", 0.266, 0.5425, 0.949], ["Hf", 0.4482, 0.3975, 0.8048], ["Hf", 0.007, 0.8172, 0.8476], ["O", 0.3765, 0.3353, 0.9874], ["O", 0.9409, 0.7647, 0.5308], ["O", 0.0344, 0.2599, 0.6562], ["O", 0.5079, 0.1948, 0.9563], ["O", 0.5781, 0.7335, 0.6499], ["O", 0.3792, 0.2604, 0.8088], ["O", 0.5599, 0.6577, 0.7932], ["O", 0.9458, 0.6427, 0.5914], ["Hf", 0.1284, 0.1569, 0.9247], ["O", 0.0808, 0.2467, 0.7931], ["O", 0.4055, 0.9416, 0.9851], ["O", 0.8739, 0.1017, 0.7003], ["O", 0.9838, 0.3988, 0.5867], ["O", 0.5885, 0.9025, 0.5904], ["O", 0.4137, 0.5145, 0.8429], ["O", 0.0443, 0.4991, 0.9216], ["Hf", 0.9806, 0.9559, 0.9325], ["Hf", 0.2836, 0.5275, 0.6152], ["Hf", 0.8725, 0.4248, 0.5483], ["O", 0.2631, 0.6431, 0.7616], ["O", 0.5072, 0.0211, 0.5145], ["O", 0.197, 0.1627, 0.8696], ["O", 0.7452, 0.3063, 0.6599], ["O", 0.1122, 0.5679, 0.8085], ["Hf", 0.6446, 0.652, 0.9272], ["Hf", 0.0801, 0.6681, 0.9208], ["O", 0.174, 0.6001, 0.586], ["O", 0.3563, 0.3886, 0.9038], ["Hf", 0.9343, 0.6111, 0.6487], ["O", 0.0026, 0.6813, 0.9682], ["O", 0.9797, 0.2295, 0.9417], ["O", 0.6341, 0.5609, 0.8742], ["O", 0.8527, 0.1681, 0.6186], ["O", 0.7429, 0.9425, 0.6556], ["O", 0.7568, 0.8029, 0.7951], ["O", 0.7711, 0.5521, 0.5437], ["Hf", 0.5862, 0.9785, 0.7906], ["O", 0.8195, 0.2675, 0.5529], ["O", 0.1817, 0.7263, 0.5123], ["O", 0.7178, 0.0259, 0.7591], ["O", 0.3796, 0.8043, 0.5649], ["Hf", 0.9945, 0.4689, 0.7205], ["O", 0.9877, 0.6621, 0.8682], ["Hf", 0.4931, 0.5986, 0.6634], ["Hf", 0.7177, 0.4678, 0.6528], ["Hf", 0.2144, 0.9163, 0.7981], ["O", 0.1325, 0.1529, 0.4861], ["O", 0.7823, 0.5635, 0.9363], ["Hf", 0.6742, 0.7114, 0.8308], ["O", 0.8744, 0.9042, 0.8553], ["O", 0.5135, 0.2537, 0.5611], ["O", 0.7661, 0.6144, 0.637], ["O", 0.8732, 0.3859, 0.4898], ["O", 0.1231, 0.9647, 0.5179], ["O", 0.1506, 0.4387, 0.7367], ["Hf", 0.893, 0.236, 0.6756], ["Hf", 0.8708, 0.1887, 0.8979], ["O", 0.1911, 0.413, 0.6324], ["O", 0.7353, 0.6174, 0.7386], ["O", 0.7039, 0.1395, 0.8911], ["O", 0.0923, 0.0314, 0.961], ["Hf", 0.9142, 0.266, 0.7885], ["O", 0.4425, 0.4579, 0.7493], ["O", 0.5734, 0.5076, 0.6224], ["Hf", 0.1943, 0.1244, 0.5429], ["O", 0.2174, 0.078, 0.7986], ["O", 0.7773, 0.5921, 0.8162], ["Hf", 0.8368, 0.7341, 0.7455], ["O", 0.0205, 0.0732, 0.8897], ["O", 0.1561, 0.3907, 0.8558], ["O", 0.9519, 0.2305, 0.8511], ["Hf", 0.7086, 0.9728, 0.8916], ["Hf", 0.273, 0.6041, 0.826], ["O", 0.6509, 0.209, 0.496], ["Hf", 0.3314, 0.6778, 0.915], ["Hf", 0.8857, 0.456, 0.9198], ["Hf", 0.5941, 0.1279, 0.5379], ["O", 0.685, 0.7711, 0.8876], ["O", 0.8753, 0.4754, 0.676], ["O", 0.8901, 0.9011, 0.7483], ["O", 0.0496, 0.1709, 0.5695], ["O", 0.7785, 0.8088, 0.6009], ["O", 0.3452, 0.5299, 0.6766], ["O", 0.2621, 0.0069, 0.5699], ["O", 0.3631, 0.7143, 0.8551], ["O", 0.8743, 0.4741, 0.8603], ["Hf", 0.8036, 0.707, 0.557], ["O", 0.1599, 0.763, 0.8218], ["O", 0.2343, 0.2602, 0.5754], ["Hf", 0.8375, 0.965, 0.8005], ["O", 0.5699, 0.3524, 0.8554], ["O", 0.5521, 0.8379, 0.8188], ["O", 0.574, 0.3755, 0.9299], ["Hf", 0.0735, 0.6614, 0.5499], ["O", 0.7311, 0.4127, 0.5931], ["Hf", 0.7326, 0.7701, 0.6572], ["Hf", 0.4213, 0.87, 0.8557], ["Hf", 0.3567, 0.2509, 0.9365], ["O", 0.4655, 0.0475, 0.8142], ["Hf", 0.1, 0.3101, 0.6071], ["Hf", 0.5979, 0.5517, 0.7486], ["Hf", 0.2508, 0.8674, 0.5443], ["Hf", 0.6194, 0.5194, 0.5648], ["O", 0.2092, 0.7449, 0.9373], ["O", 0.2862, 0.4561, 0.7937], ["O", 0.1105, 0.8189, 0.5742], ["O", 0.6102, 0.6739, 0.5663], ["O", 0.3221, 0.1835, 0.5154], ["O", 0.6591, 0.9709, 0.9499], ["Hf", 0.3409, 0.1289, 0.8367], ["O", 0.2999, 0.9631, 0.8526], ["Hf", 0.7175, 0.4372, 0.838]]}, "structure_after_r2scan": {"lattice_angstrom": [[12.697, 0.0, 0.0], [0.0, 12.697, 0.0], [0.0, 0.0, 34.0]], "sites_fractional": [["Ga", 0.0481, 0.0396, 0.4729], ["In", 0.259, 0.2524, 0.4617], ["Ga", 0.9743, 0.4857, 0.4691], ["In", 0.254, 0.759, 0.4579], ["Ga", 0.4382, 0.9765, 0.4719], ["In", 0.7692, 0.2693, 0.4636], ["Ga", 0.4771, 0.4553, 0.4719], ["In", 0.74, 0.7636, 0.4577], ["Sb", 0.1121, 0.3812, 0.4225], ["Sb", 0.3831, 0.1213, 0.417], ["Sb", 0.1056, 0.8809, 0.4196], ["Sb", 0.3937, 0.6174, 0.4246], ["Sb", 0.6131, 0.3731, 0.4195], ["Sb", 0.8966, 0.1284, 0.4221], ["Sb", 0.5918, 0.8844, 0.4211], ["Sb", 0.8823, 0.6284, 0.421], ["Ga", 0.0008, 0.2527, 0.3737], ["In", 0.2458, 0.9971, 0.3728], ["Ga", 0.9994, 0.7516, 0.3725], ["In", 0.2514, 0.5036, 0.3758], ["Ga", 0.5022, 0.2479, 0.3725], ["In", 0.7503, 0.0037, 0.377], ["Ga", 0.4995, 0.7465, 0.3736], ["In", 0.7472, 0.5011, 0.374], ["Sb", 0.1164, 0.125, 0.3268], ["Sb", 0.3836, 0.375, 0.3268], ["Sb", 0.1164, 0.625, 0.3268], ["Sb", 0.3836, 0.875, 0.3268], ["Sb", 0.6164, 0.125, 0.3268], ["Sb", 0.8836, 0.375, 0.3268], ["Sb", 0.6164, 0.625, 0.3268], ["Sb", 0.8836, 0.875, 0.3268], ["Ga", 0.0, 0.0, 0.2801], ["In", 0.25, 0.25, 0.2801], ["Ga", 0.0, 0.5, 0.2801], ["In", 0.25, 0.75, 0.2801], ["Ga", 0.5, 0.0, 0.2801], ["In", 0.75, 0.25, 0.2801], ["Ga", 0.5, 0.5, 0.2801], ["In", 0.75, 0.75, 0.2801], ["Sb", 0.1164, 0.375, 0.2334], ["Sb", 0.3836, 0.125, 0.2334], ["Sb", 0.1164, 0.875, 0.2334], ["Sb", 0.3836, 0.625, 0.2334], ["Sb", 0.6164, 0.375, 0.2334], ["Sb", 0.8836, 0.125, 0.2334], ["Sb", 0.6164, 0.875, 0.2334], ["Sb", 0.8836, 0.625, 0.2334], ["Ga", 0.0, 0.25, 0.1867], ["In", 0.25, 0.0, 0.1867], ["Ga", 0.0, 0.75, 0.1867], ["In", 0.25, 0.5, 0.1867], ["Ga", 0.5, 0.25, 0.1867], ["In", 0.75, 0.0, 0.1867], ["Ga", 0.5, 0.75, 0.1867], ["In", 0.75, 0.5, 0.1867], ["Sb", 0.1164, 0.125, 0.14], ["Sb", 0.3836, 0.375, 0.14], ["Sb", 0.1164, 0.625, 0.14], ["Sb", 0.3836, 0.875, 0.14], ["Sb", 0.6164, 0.125, 0.14], ["Sb", 0.8836, 0.375, 0.14], ["Sb", 0.6164, 0.625, 0.14], ["Sb", 0.8836, 0.875, 0.14], ["Ga", 0.0033, 0.0019, 0.0909], ["In", 0.2441, 0.2542, 0.0927], ["Ga", 0.0051, 0.4979, 0.0932], ["In", 0.2501, 0.7506, 0.092], ["Ga", 0.497, 0.0017, 0.0949], ["In", 0.752, 0.2455, 0.0924], ["Ga", 0.5048, 0.4956, 0.0939], ["In", 0.75, 0.7501, 0.0973], ["Sb", 0.1116, 0.3757, 0.0409], ["Sb", 0.3802, 0.1241, 0.0502], ["Sb", 0.1238, 0.8812, 0.0436], ["Sb", 0.3941, 0.6223, 0.0471], ["Sb", 0.6247, 0.376, 0.0458], ["Sb", 0.8819, 0.1273, 0.0402], ["Sb", 0.6232, 0.8768, 0.0509], ["Sb", 0.8845, 0.6298, 0.0524], ["Ga", 0.959, 0.2838, 0.9935], ["In", 0.2593, 0.0058, 0.9953], ["Ga", 0.9734, 0.7731, 0.0068], ["In", 0.2866, 0.472, 0.0032], ["Ga", 0.4913, 0.257, 0.0067], ["In", 0.7653, 0.9725, 0.9979], ["Ga", 0.5564, 0.7116, 0.0102], ["In", 0.764, 0.5063, 0.0028], ["Hf", 0.7913, 0.9717, 0.7115], ["Hf", 0.3759, 0.3117, 0.5469], ["O", 0.9419, 0.03, 0.5119], ["O", 0.0683, 0.9497, 0.823], ["O", 0.6103, 0.4452, 0.792], ["O", 0.2166, 0.5916, 0.8803], ["Hf", 0.9424, 0.5699, 0.8202], ["O", 0.742, 0.7831, 0.5155], ["O", 0.9751, 0.4245, 0.7892], ["O", 0.8864, 0.7286, 0.6832], ["O", 0.4045, 0.8214, 0.9118], ["Hf", 0.1346, 0.3924, 0.7988], ["Hf", 0.9019, 0.1222, 0.5582], ["O", 0.1892, 0.2997, 0.9373], ["O", 0.5417, 0.9561, 0.8876], ["O", 0.2712, 0.1165, 0.9469], ["O", 0.9997, 0.5339, 0.5202], ["O", 0.367, 0.4448, 0.5779], ["Hf", 0.7293, 0.2464, 0.6038], ["O", 0.5674, 0.7704, 0.9592], ["O", 0.8777, 0.3968, 0.9772], ["O", 0.0383, 0.8275, 0.9058], ["O", 0.9201, 0.0976, 0.7965], ["O", 0.3552, 0.8387, 0.7914], ["Hf", 0.0733, 0.1134, 0.8303], ["O", 0.3671, 0.3745, 0.4904], ["O", 0.9625, 0.6033, 0.7503], ["O", 0.0585, 0.5674, 0.6821], ["Hf", 0.4757, 0.7724, 0.764], ["O", 0.8996, 0.8813, 0.9778], ["O", 0.9058, 0.9768, 0.5857], ["Hf", 0.5785, 0.2362, 0.902], ["O", 0.7033, 0.9934, 0.8321], ["Hf", 0.5066, 0.9081, 0.945], ["O", 0.7801, 0.3186, 0.8085], ["O", 0.3287, 0.8891, 0.4875], ["Hf", 0.1922, 0.4378, 0.9081], ["O", 0.6386, 0.1217, 0.6036], ["O", 0.4304, 0.1873, 0.8855], ["O", 0.4807, 0.6028, 0.9238], ["Hf", 0.1058, 0.7016, 0.7673], ["O", 0.5485, 0.4787, 0.5177], ["O", 0.5336, 0.9001, 0.7441], ["Hf", 0.296, 0.5048, 0.7319], ["O", 0.6082, 0.4925, 0.6927], ["O", 0.6426, 0.6113, 0.9869], ["Hf", 0.4932, 0.4674, 0.8935], ["O", 0.7277, 0.8162, 0.7141], ["O", 0.4088, 0.6486, 0.6187], ["Hf", 1.0, 0.9016, 0.548], ["O", 0.9588, 0.7367, 0.7975], ["Hf", 0.7262, 0.9712, 0.5977], ["O", 0.7457, 0.0609, 0.5482], ["O", 0.9197, 0.3111, 0.7287], ["O", 0.1468, 0.841, 0.7506], ["O", 0.4888, 0.6585, 0.721], ["O", 0.7944, 0.3262, 0.9028], ["Hf", 0.5099, 0.7681, 0.5922], ["O", 0.8416, 0.0306, 0.9209], ["O", 0.2616, 0.5421, 0.9486], ["Hf", 0.4485, 0.3949, 0.8041], ["Hf", 0.0093, 0.8137, 0.8476], ["O", 0.374, 0.3341, 0.9866], ["O", 0.9443, 0.7646, 0.531], ["O", 0.0351, 0.2571, 0.6561], ["O", 0.5058, 0.1947, 0.9555], ["O", 0.5804, 0.7307, 0.6495], ["O", 0.3786, 0.2577, 0.8076], ["O", 0.5616, 0.6569, 0.7924], ["O", 0.9497, 0.6432, 0.5918], ["Hf", 0.1261, 0.1544, 0.924], ["O", 0.0801, 0.2442, 0.7929], ["O", 0.404, 0.9409, 0.9835], ["O", 0.8749, 0.0978, 0.7001], ["O", 0.988, 0.3968, 0.5863], ["O", 0.591, 0.901, 0.5909], ["O", 0.4135, 0.5124, 0.8418], ["O", 0.043, 0.4972, 0.9213], ["Hf", 0.978, 0.9534, 0.9319], ["Hf", 0.286, 0.5256, 0.6151], ["Hf", 0.8764, 0.4246, 0.5482], ["O", 0.2624, 0.64, 0.7603], ["O", 0.5091, 0.0189, 0.5141], ["O", 0.1956, 0.161, 0.8688], ["O", 0.7488, 0.3053, 0.6593], ["O", 0.1121, 0.5654, 0.8076], ["Hf", 0.6432, 0.6496, 0.9267], ["Hf", 0.0801, 0.6664, 0.9211], ["O", 0.1774, 0.5997, 0.5861], ["O", 0.3541, 0.388, 0.9034], ["Hf", 0.9371, 0.6109, 0.6492], ["O", 0.0004, 0.6796, 0.9678], ["O", 0.9774, 0.2287, 0.9407], ["O", 0.6327, 0.5581, 0.8736], ["O", 0.8539, 0.1651, 0.6184], ["O", 0.7421, 0.9405, 0.6562], ["O", 0.757, 0.8006, 0.7952], ["O", 0.7749, 0.5525, 0.5435], ["Hf", 0.5861, 0.9786, 0.7907], ["O", 0.8239, 0.2668, 0.5524], ["O", 0.1837, 0.7245, 0.5117], ["O", 0.7183, 0.0243, 0.7591], ["O", 0.383, 0.8033, 0.564], ["Hf", 0.9939, 0.4661, 0.7205], ["O", 0.9906, 0.6588, 0.8678], ["Hf", 0.4953, 0.5965, 0.6629], ["Hf", 0.72, 0.4667, 0.6523], ["Hf", 0.2136, 0.9138, 0.7971], ["O", 0.1316, 0.153, 0.4858], ["O", 0.7814, 0.561, 0.9356], ["Hf", 0.6742, 0.709, 0.8305], ["O", 0.8769, 0.9003, 0.855], ["O", 0.5133, 0.253, 0.5601], ["O", 0.7693, 0.6136, 0.6364], ["O", 0.8749, 0.388, 0.4895], ["O", 0.125, 0.9627, 0.5167], ["O", 0.1499, 0.4345, 0.7362], ["Hf", 0.8943, 0.2317, 0.6753], ["Hf", 0.8683, 0.1877, 0.8971], ["O", 0.1929, 0.4106, 0.6322], ["O", 0.7358, 0.6145, 0.7379], ["O", 0.7008, 0.1386, 0.8905], ["O", 0.0883, 0.0298, 0.9602], ["Hf", 0.9131, 0.264, 0.7881], ["O", 0.4425, 0.4568, 0.7487], ["O", 0.5766, 0.5059, 0.6218], ["Hf", 0.1953, 0.1232, 0.5423], ["O", 0.2162, 0.0755, 0.7979], ["O", 0.7774, 0.59, 0.8155], ["Hf", 0.8368, 0.7308, 0.7458], ["O", 0.019, 0.0714, 0.8887], ["O", 0.1551, 0.3909, 0.8551], ["O", 0.9491, 0.2298, 0.8505], ["Hf", 0.7068, 0.9718, 0.8916], ["Hf", 0.273, 0.602, 0.8253], ["O", 0.6522, 0.2059, 0.4963], ["Hf", 0.331, 0.6769, 0.9141], ["Hf", 0.8845, 0.4538, 0.9198], ["Hf", 0.5942, 0.1258, 0.5381], ["O", 0.6835, 0.769, 0.887], ["O", 0.8777, 0.4749, 0.6756], ["O", 0.891, 0.8986, 0.7484], ["O", 0.0518, 0.1681, 0.5698], ["O", 0.7801, 0.8084, 0.6011], ["O", 0.3468, 0.5284, 0.6765], ["O", 0.2657, 0.0064, 0.5689], ["O", 0.3623, 0.7133, 0.8537], ["O", 0.8735, 0.4729, 0.8602], ["Hf", 0.8072, 0.7066, 0.5576], ["O", 0.1608, 0.7608, 0.8208], ["O", 0.2357, 0.2584, 0.5749], ["Hf", 0.8385, 0.9614, 0.8008], ["O", 0.5667, 0.3501, 0.8546], ["O", 0.5522, 0.8371, 0.8183], ["O", 0.573, 0.3749, 0.929], ["Hf", 0.0776, 0.6611, 0.5499], ["O", 0.7351, 0.4123, 0.5928], ["Hf", 0.7339, 0.7689, 0.6572], ["Hf", 0.4209, 0.8691, 0.8549], ["Hf", 0.3535, 0.2496, 0.9361], ["O", 0.4639, 0.0455, 0.8141], ["Hf", 0.1028, 0.3071, 0.6072], ["Hf", 0.5976, 0.5499, 0.748], ["Hf", 0.2544, 0.8675, 0.5435], ["Hf", 0.6232, 0.5193, 0.5641], ["O", 0.2094, 0.7445, 0.9362], ["O", 0.2861, 0.4527, 0.7928], ["O", 0.115, 0.8187, 0.5739], ["O", 0.6126, 0.6733, 0.566], ["O", 0.3221, 0.1828, 0.5142], ["O", 0.66, 0.9665, 0.9499], ["Hf", 0.3386, 0.1275, 0.8363], ["O", 0.2985, 0.9607, 0.852], ["Hf", 0.7167, 0.435, 0.838]]}, "definitions": "The barrier for holes is the channel's valence edge less the insulator's, and that for electrons is the insulator's conduction edge less the channel's. By our own rule, the glass's valence edge passes over one filled level for every 20 anions, which in oxides usually puts it 0.2 to 0.7 eV under the highest, and with nitrogen can put it further. Its conduction edge passes over up to as many empty levels that are spread over fewer than ten atoms.", "notes_on_the_results": {"caveats": ["The channel has next to no gap in this calculation, and any that the real one has would lower the barrier for electrons."]}, "run_times": ["r²SCAN and HSE06 on the channel's crystal in our DFT code (8 atoms): 296 s on 16 vCPUs (Intel Xeon).", "melt, quench and vibrations of the glass with PET-MAD, 6 runs (99 atoms): 858 to 1,550 s each on 4 vCPUs (AMD EPYC, Intel Xeon).", "r²SCAN relaxation of the glass in our DFT code, 6 runs (99 atoms): 121 to 575 s each on 16 vCPUs (AMD EPYC, Intel Xeon).", "levels of the glass in our DFT code, once with HSE06 and twice with dielectric-dependent PBE0, 6 runs (99 atoms): 457 to 883 s each on 16 vCPUs (AMD EPYC, Intel Xeon).", "melt and quench of the insulator on the channel with PET-MAD, 10 runs (262 atoms): 839 to 2,691 s each on 16 vCPUs (AMD EPYC, Intel Xeon).", "r²SCAN relaxation of the stack in our DFT code, 10 runs (262 atoms): 435 to 2,194 s each on 16 vCPUs (AMD EPYC, Intel Xeon)."]}